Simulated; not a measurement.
{"formula": "Cu2HgSnTe2S2", "space_group": "Fmm2", "property": "lattice thermal conductivity", "of": {"temperature_K": 600}, "method": {"name": "the phonons' Boltzmann equation with three-phonon, four-phonon and isotope scattering but none by electrons, and wave-like tunnelling between branches, on forces from r²SCAN+rVV10", "program": "The DFT code, phono3py 4.13 and FourPhonon 1.3, with our own scripts for the force constants", "known_error": "In our tests near 300 K, some in PBEsol, crystals that were too anharmonic for this method or had imaginary modes came out at 0.3 to 4 times the measured value."}, "notes": ["Te and S are ordered here on sites with like surroundings, over which a real sample may mix them at random. The conductivity is the ordered model's. Scattering by disorder is left out, so the disordered alloy's may be several times lower, above all where it mixes unlike masses.", "The supercells' electrons are smeared by 0.2 eV, which weakens any anomaly that comes from the Fermi surface.", "Wavevectors q are in the reciprocal axes of the conventional cell.", "The values leave out spin–orbit coupling.", "The remaining notes are on the crystal's structure and ground state.", "r²SCAN+rVV10 puts Cu's and Ag's filled d levels too high, so such a compound's gap is typically 0.6 to 1.1 eV too narrow, and can close."], "caution": "Some of these results are doubtful; see the notes after them.", "values": {"conductivity_W_per_m_K": null}, "structure": {"cell": {"a": 8.352, "b": 8.325, "c": 11.6}, "sites": [["Cu", "8b", 0.25, 0.25, 0], ["Hg", "4a", 0, 0, 0.2145], ["Sn", "4a", 0, 0, 0.7156], ["Te", "8d", 0.2477, 0, 0.8709], ["S", "8c", 0, 0.2385, 0.5868]], "relaxed_in": "r²SCAN+rVV10", "starting_structure": "a calculated one from the Open Quantum Materials Database"}, "ground_state": {"method": "r²SCAN+rVV10", "program": "dft", "energy_above_hull_meV_per_atom": 78, "magnetic_order": "none"}, "notes_on_the_results": {"notes": ["The conductivity isn't settled, since in displacements as large as thermal motion's at 600 K the cubic forces are 34.0% of the harmonic ones, and we trust force constants of the lattice at rest only up to 30%. The fitted force constants give no imaginary phonon.", "Its phonons' widths are on average 12.1% of their frequencies, where we trust this perturbation theory only up to 8%. Without four-phonon scattering, whose calculated rates are unsure once they are so high, the mean width would be 6.4%. The solution itself came to 0.39 W/(m K), as a mean over directions. That and the figures below may be far off, and count as no values. In our tests, crystals that were too anharmonic mostly came out at 0.4 to 0.9 times their measured conductivities, but CuI at 4 times. The force constants were fitted to the forces in 178 randomly displaced supercells, without the long-range forces of Born charges, which need a gap.", "By direction, the solution came to 0.45 W/(m K) along a, 0.45 along b and 0.28 along c.", "In r²SCAN+rVV10 the crystal has no gap, or one of under 0.1 eV. Heat that electrons carry, which is most of a good metal's, is left out, and so is their scattering of phonons. In our test, InAs, InSb and black phosphorus, whose calculated gaps are under 0.1 eV, came within 13% of their measured conductivities. Cu, TiC and θ-TaN came within 15% of the lattice's part in published calculations that have that scattering, but W was 4 times as high. Al was about 2 to 3.5 times as high as published even without it. TiN, HfN, TaC and NbC, which were checked for their high values, were 4 to 9 times as high as published lattice parts.", "The heat capacity is 1.62 MJ/(m³ K). In displacements as large as classical thermal motion's, the cubic forces are 34% of the harmonic ones. The strongest bonds set that figure, which says little of a loosely held atom. Over all the modes, most of which carry little heat, the phonons' widths are on average 12.1% of their frequencies, and would be 6.4% without four-phonon scattering. Four-phonon collisions make 48% of the scattering of those that carry the heat.", "Half of the heat is carried by phonons below 47 cm⁻¹, and nine tenths below 98, in a spectrum that reaches 308 and whose widest gap runs from 260 to 283. Half is carried by free paths of over 2.1 nm, in modes that hold 4.1% of the heat capacity. Half is carried by phonons that are faster than 1.3 km/s, and half by those that live longer than 1.8 ps. These medians follow whichever modes still carry the heat, so more scattering can raise them.", "By frequency, in steps of 20 cm⁻¹ from zero, the shares of the heat are 19, 23, 22, 14, 13 and 5%, with 4% above 120. By branch, counted from the lowest at each wavevector, the first 6 carry 18, 16, 5, 11, 6 and 6%, and the other 18 together 38%.", "These are the 8 modes with the largest shares of the heat on this mesh of 1,620 wavevectors, each with its number of equivalent wavevectors, its frequency, speed and lifetime, and their joint share: branch 2 at q = (0, 0, 1/5), ×2, 12 cm⁻¹, 1.9 km/s, 16 ps, 1.2%; branch 1 at q = (0, 1/9, 0), ×2, 6 cm⁻¹, 1.4 km/s, 37 ps, 1.1%; branch 1 at q = (1/9, 0, 0), ×2, 6 cm⁻¹, 1.3 km/s, 38 ps, 1.0%; branch 1 at q = (1/9, 1/9, 1/5), ×8, 12 cm⁻¹, 1.3 km/s, 9.4 ps, 0.9%; branch 2 at q = (1/9, 0, 1/5), ×4, 12 cm⁻¹, 1.6 km/s, 9.1 ps, 0.8%; branch 2 at q = (1/9, 0, 0), ×2, 9 cm⁻¹, 2.0 km/s, 12 ps, 0.8%; branch 1 at q = (1/9, 1/9, 0), ×4, 11 cm⁻¹, 1.7 km/s, 9.1 ps, 0.8%; branch 2 at q = (0, 1/9, 1/5), ×4, 13 cm⁻¹, 1.7 km/s, 8.0 ps, 0.8%. The modes nearest Γ also stand for the longer waves that the mesh misses, so their shares, and those of the lowest frequencies, depend on the mesh. The four-phonon rates are sampled at random, so the lifetime and share of a mode that is scattered mostly that way can be far off.", "It would be 129% higher without four-phonon scattering, the same with one isotope of each element, and 2% lower by relaxation times, which treat every collision as resisting the flow. The rise without four-phonon scattering is more than those collisions' share suggests, partly since it rests on modes with little other scattering, which are sampled coarsely. Tunnelling between modes gives 33% of it, or 0.13 W/(m K), which is left out of the shares of the heat above. Our own correction for the longest sound waves, which phono3py's mesh samples poorly, gives 3% of the conductivity. In grains of 100 nm, whose walls scatter every phonon, it is 0.38 W/(m K), or 97% as much. That includes 0.13 W/(m K) of tunnelling, which was calculated again with the walls' scattering added to the modes' widths. Of the heat in those grains, tunnelling aside, half is carried below 48 cm⁻¹ and nine tenths below 99, and the lowest three branches carry 37%. With tunnelling, the conductivity within such a grain is 0.43 W/(m K) along a, 0.44 along b and 0.27 along c. Tunnelling isn't calculated again for the mean values without four-phonon scattering and with one isotope of each element, but is held at 0.13 W/(m K).", "By the fitted force constants, the lowest optical mode at Γ is 29 cm⁻¹, moving the atoms mostly along b, with 57% of its kinetic energy on Hg, 25% on Te and 16% on Cu; and the lowest mode of the waves that double the cell, at the zone-boundary point q = (0, 0, 1), is 14 cm⁻¹, moving the atoms mostly along b, with 57% of its kinetic energy on Hg, 21% on Te and 14% on Cu. Under 40 cm⁻¹ the fit can be off by tens of cm⁻¹, and can hide a weak instability. A mode can be low because its atoms are heavy, so these shares needn't show which atom is held most loosely.", "At 600 K its phonons are strongly damped. Heat then also shifts their frequencies, which is left out, and can change the value by a third or more.", "A separate calculation of its harmonic spectrum, by frozen waves, found no imaginary mode at its own wavevectors."]}, "run_times": {"this_property": ["Drawing of randomly displaced supercells: 1 s on 4 vCPUs (AMD EPYC).", "r²SCAN+rVV10 single point, 182 runs: from 15 s (24 atoms, 36 k-points) to 84 s (32 atoms, 40 k-points) on 16 vCPUs, summing to 80 min.", "phono3py and FourPhonon, phonon Boltzmann transport with three-phonon scattering and randomly sampled four-phonon processes, after a fit of force constants to given forces (8 atoms, 1,620 three-phonon q-points): 5.1 min on 16 vCPUs (AMD EPYC).", "Together these used 23 vCPU-hours."]}}